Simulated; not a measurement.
{"formula": "CsK(NO3)2", "space_group": "C2/c", "property": "orbital make-up of the electronic states", "method": {"name": "r²SCAN, with Löwdin's projections of the states", "program": "our DFT code", "known_error": "In our tests on 61 crystals, our DFT code and VASP agreed within 0.05 eV on a centre and 1 point on a share nine times in ten, but another choice of orbitals often changes a share by 10 to 60% of itself, and typically moves a centre by 0.1 eV, or by 0.3 for an early metal's d and 0.7 for a metal's p."}, "notes": ["Our DFT code projects the states on free atoms' orbitals, made orthogonal by Löwdin's method, and our own script averages over energy, so counts and shares are approximate.", "A shell's centre is the mean energy of the middle 80% of its filled states, over all its element's atoms, and its marks are the means around their 10% and 90% points. Its count includes its share of the bonds, so a formally empty shell has one too.", "What a shell has below the lowest energy that is counted, as in the 2s bands of N, O and F, is left out, so its count can be short.", "Energies are from the valence-band top, and states are counted down to −12 eV, or −17 for Cs 5p and K 3p. A shell may have gaps between its marks, so its centre is a mean and needn't be a level. Weight in a distant band can pull a mark far out, and the centre too.", "The shares of the highest filled and the lowest empty state are means over any states that are degenerate with them. Those within 0.3 eV can differ, since a flatter band nearby can outweigh that state.", "The rest of the states lies in shells that aren't named, such as most elements' outer s, or in no orbital, as between the atoms. Most metals' empty p shells aren't projected on, so their neighbours' counts and shares take in part of that weight.", "The empty d shell of Cs isn't projected on, so the other atoms' shares take in part of that weight.", "These states are calculated without spin–orbit coupling, which would split Cs 5p.", "The remaining notes are on the crystal's structure and ground state.", "The gap in r²SCAN is typically 20 to 30% too narrow, by our tests."], "values": {"filled_shells": {"Cs 5p": {"electrons_per_atom": 6.0, "centre_eV": -6.03, "lower_mark_eV": -6.5, "upper_mark_eV": -5.7}, "K 3p": {"electrons_per_atom": 6.0, "centre_eV": -11.41, "lower_mark_eV": -11.5, "upper_mark_eV": -11.0}, "N 2p": {"electrons_per_atom": 1.8, "centre_eV": -7.72, "lower_mark_eV": -8.1, "upper_mark_eV": -7.2}, "O 2p": {"electrons_per_atom": 4.5, "centre_eV": -2.99, "lower_mark_eV": -8.1, "upper_mark_eV": -0.4}}, "shares_within_0.3_eV_of_the_valence_band_top_percent": {"O 2p": 99, "the rest": 1}, "shares_within_0.3_eV_of_the_conduction_band_bottom_percent": {"O 2p": 53, "N 2p": 37, "the rest": 10}, "shares_of_the_highest_filled_state_percent": {"O 2p": 100}, "shares_of_the_lowest_empty_state_percent": {"O 2p": 49, "N 2p": 36, "the rest": 15}}, "structure": {"cell": {"a": 9.354, "b": 11.131, "c": 7.58, "beta": 110.44}, "sites": [["Cs", "4e", 0, 0.1373, 0.25], ["K", "4e", 0, 0.6095, 0.25], ["N", "8f", 0.2333, 0.3836, 0.2701], ["O", "8f", 0.1093, 0.3845, 0.1344], ["O", "8f", 0.1878, 0.2102, 0.6894], ["O", "8f", 0.2229, 0.0232, 0.6325]], "relaxed_in": "r²SCAN", "starting_structure": "a calculated one from the Alexandria database"}, "ground_state": {"method": "r²SCAN", "program": "our DFT code", "energy_above_hull_meV_per_atom": 14, "magnetic_order": "none"}, "notes_on_the_results": {"notes": ["The highest energy at which Cs 5p holds most of the states is −5.81 eV, and the next band begins 3.55 eV above that. The highest energy at which K 3p holds most of the states is −11.31 eV, and the next band begins 1.35 eV above that."]}, "run_times": {"this_property": ["Our DFT code, r²SCAN single point with density of states (20 atoms, 4×4×4 k-mesh, 8×8×8 k-mesh for the density of states): 52 s on 16 vCPUs (Intel Xeon)."]}}